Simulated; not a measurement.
{"formula": "K2Cu4Sc4S9", "space_group": "C2/m", "property": "refractive index and optical absorption", "method": {"name": "r²SCAN by independent particles, moved to HSE06's gap, without excitons, local fields, phonons or spin–orbit coupling", "program": "dft", "known_error": "In our tests on 54 crystals with direct gaps over 1.2 eV, it missed the refractive index measured below the gap by 3% on average, while Abbe numbers were about a quarter too high, and absorption near the edge was often only half the measured."}, "notes": ["The onsets share the error of HSE06's gap. In our tests on 80 compounds of Cu or Ag, HSE06 missed the measured gap by 0.35 eV on average, and was usually too narrow.", "The remaining notes are on the crystal's structure and ground state.", "r²SCAN puts Cu's and Ag's filled d levels too high, so such a compound's gap is typically 0.6 to 1.1 eV too narrow, and can close."], "caution": "Some of these results are doubtful; see the notes after them.", "structure": {"cell": {"a": 13.378, "b": 3.791, "c": 15.227, "beta": 109.55}, "sites": [["K", "4i", 0.0313, 0, 0.7724], ["Cu", "4i", 0.2484, 0, 0.2302], ["Cu", "4i", 0.4317, 0, 0.5419], ["Sc", "4i", 0.2331, 0, 0.6046], ["Sc", "4i", 0.3463, 0, 0.9438], ["S", "2a", 0, 0, 0], ["S", "4i", 0.1445, 0, 0.4254], ["S", "4i", 0.2929, 0, 0.0975], ["S", "4i", 0.3502, 0, 0.7777], ["S", "4i", 0.3879, 0, 0.3742]], "relaxed_in": "r²SCAN", "starting_structure": "a guess, made by putting other elements into another crystal's structure, and relaxing or resizing it with learned potentials"}, "values": {"refractive_index_at_long_wavelengths": 2.65, "electronic_permittivity": 7.01, "refractive_index_at_589_nm": 2.97, "refractive_index_at_589_nm_by_polarisation": {"at 9° from a": 2.89, "along b": 2.95, "nearly perpendicular to the ab plane": 3.08}, "birefringence_at_long_wavelengths": 0.137, "birefringence_at_589_nm": 0.197, "abbe_number": null, "onset_of_direct_absorption_at_1_per_μm_eV": 2.15, "onset_above_band_gap_eV": 0.53, "onset_of_direct_absorption_at_10_per_μm_eV": 2.9, "direct_absorption_at_589_nm_per_μm": 0.89, "efficiency_of_an_ideal_solar_cell_0.5_μm_thick_by_direct_absorption_percent": 13.5}, "ground_state": {"method": "r²SCAN", "program": "dft", "energy_above_hull_meV_per_atom": 0, "magnetic_order": "none"}, "notes_on_the_results": {"notes": ["Every transition is moved up by 0.84 eV, which makes the least direct gap 1.80 eV, as in HSE06. The band gap in HSE06 is 1.62 eV, and without phonons nothing is absorbed between the two.", "The transition across r²SCAN's least direct gap, at Γ, is weak: its Kane energy 2|p|²/m is 0.01 eV, as a mean over polarisations. The first transition at that point whose mean Kane energy is 1 eV or more lies 0.88 eV higher.", "Direct absorption that is under 1 per μm, but can still matter in a thick piece, begins at the least direct gap of 1.80 eV.", "Some polarisation reaches 1 per μm at 2.07 eV, and at 2.58 eV all of them do, a spread of 0.51 eV. The first polarisation lies at 37° from a and the last at 4° from c, 69° apart. In between, the strongest absorption falls back to 1.1 per μm, at 2.28 eV.", "Up to 9 eV, the mean ε₂, smoothed by 0.1 eV, has peaks of 8.4 at 3.3 eV and 6.1 at 8.2 eV.", "Light of 589 nm lies above the direct gap, so the index there is the real part of a complex one, which we haven't tested and which can change fast with the wavelength. The mean index rises by 0.3830 from 656 to 486 nm, for an Abbe number of 5.2, which doesn't count, since the crystal absorbs at or near those wavelengths.", "Sunlight (AM1.5G) offers 25.0 mA/cm² above the band gap of 1.62 eV, of which a film 500 nm thick on a mirror, with no reflection at its front, absorbs 11.3 by direct transitions. With only the radiative loss of a perfect absorber with that gap, a film's efficiency would be 13.5%."]}, "run_times": {"this_property": ["HSE06 single point with band energies (19 atoms, 54 k-points, bands at 3 k-points): 54 s on 32 vCPUs (AMD EPYC).", "r²SCAN single point with independent-particle optics (19 atoms, 108 k-points, 187 bands, k·p interpolation between the k-points): 59 s on 16 vCPUs (Intel Xeon).", "r²SCAN single point with independent-particle optics (19 atoms, 108 k-points, 1 k-point for the optics, 47 empty bands): 12 s on 16 vCPUs (AMD EPYC).", "Together these used 48 vCPU-minutes."]}}